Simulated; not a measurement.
{"formula": "TlMgFeCl5", "space_group": "C2/c", "property": "magnetic ground state among collinear orders", "method": {"name": "r²SCAN+U+rVV10 (U = 2.5 eV on Fe)", "program": "dft", "known_error": "On oxides and halides with a U in our tests, it told rightly whether a magnet has a net moment or is an antiferromagnet in 158 of 184, missed measured ordered moments by 0.3 μB on average, and gave an order to 10 of 11 that really have none. Its competing phases and elements may have used any of our builds. Put on one zero, their energies agreed within 0.13 meV per atom in nine of ten, but about one magnetic run in fifty ended in another state."}, "notes": ["The moments are spins alone, and a site's is that within a sphere whose radius is about 0.4 of its atom's shortest bond.", "A label such as Cl2 counts that element's sites, in the structure's order.", "The values with spin–orbit coupling rest on a further run, with no atom moved and the spins started along c. All the others leave it out.", "In our tests on five chlorides and bromides, the gap in r²SCAN with a U was up to 1.5 eV too narrow."], "caution": "Some of these results are doubtful; see the notes after them.", "structure": {"cell": {"a": 8.429, "b": 11.42, "c": 9.085, "beta": 110.2}, "sites": [["Tl", "4e", 0, 0.3407, 0.25], ["Mg", "4a", 0, 0, 0], ["Fe", "4e", 0, 0.6813, 0.25], ["Cl", "4e", 0, 0.0702, 0.25], ["Cl", "8f", 0.1105, 0.2004, 0.6012], ["Cl", "8f", 0.1924, 0.4281, 0.9488]], "relaxed_in": "r²SCAN+U+rVV10 (U = 2.5 eV on Fe)", "starting_structure": "a calculated one from the Alexandria database"}, "values": {"magnetic_order": "antiferromagnetic", "kind_of_order_is_decided_in_this_method": true, "net_moment_μB_per_formula_unit": 0.0, "site_moments_μB": {"Fe": [3.51, -3.51], "Cl2": [0.04, -0.04], "Cl3": [0.04, -0.04]}, "with_spin_orbit": {"sizes_of_spin_moments_μB": {"Fe": 3.51}}, "without_it_on_the_same_k_points": {"sizes_of_spin_moments_μB": {"Fe": 3.51}}, "list_of_orders": [{"order": "the ground state's order (spins opposed in none of the Fe–Fe pairs at 5.26 Å and all at 6.15 Å)", "energy_meV_per_magnetic_atom": -0.7}, {"order": "spins opposed in half of the Fe–Fe pairs at 5.26 Å and half at 6.15 Å", "energy_meV_per_magnetic_atom": -0.7}, {"order": "spins opposed in all of the Fe–Fe pairs at 5.26 Å and none at 6.15 Å", "energy_meV_per_magnetic_atom": -0.7}, {"order": "spins opposed in all of the Fe–Fe pairs at 5.26 Å and half at 6.15 Å", "energy_meV_per_magnetic_atom": -0.4}, {"order": "parallel spins", "energy_meV_per_magnetic_atom": 0}]}, "ground_state": {"method": "r²SCAN+U+rVV10", "program": "dft", "energy_above_hull_meV_per_atom": 61}, "notes_on_the_results": {"notes": ["By their coarse meshes of k-points, the list's energies can be several meV off.", "The lowest orders that were compared lie within 1 meV per magnetic atom of each other, so in this method the crystal would order only below about 10 K, if at all, unless other pairs of spins couple more strongly.", "Spins are parallel out to 5.26 Å, and opposed in all of the Fe–Fe pairs at 6.15 Å and in all at 7.10 Å. The spins form alternating (1 0 −1) layers, 3.6 Å apart.", "This is the lowest state found from 11 collinear starts. The list's distances and energies, per Fe, are from rougher runs with fewer k-points, on the structure relaxed from parallel spins. With the full k-points, and relaxed only where that promised a gain, this state lies 0.7 meV per Fe below parallel spins. Relaxing this order promised next to no gain, so its structure is the one to which the parallel start relaxed. The list leaves out further states, from −0.4 up.", "The electrons with a U may settle in several states, and this is the lowest that a search found in this cell."]}}